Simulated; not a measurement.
{"formula": "Rb3KPd2As2", "space_group": "Pm", "property": "electric field gradients and quadrupole couplings", "method": {"name": "r²SCAN+rVV10", "program": "dft", "known_error": "In our tests on 74 crystals, none a known magnet or with a U, 83 quadrupole couplings lay typically 10% from the measured ones, but small ones can be far off, and in four salts with nearly degenerate d orbitals Fe's Mössbauer splittings were mostly 1.6 to 3 times too large."}, "notes": ["The gradients are for atoms at rest. Vzz is the tensor's principal value of largest size. A coupling is the size of eQVzz/h, for the isotope's tabulated quadrupole moment Q (Stone, IAEA, INDC(NDS)-0833, 2021). A site's number counts its element's sites in the structure's order.", "The gradients are those of the magnetic state, whose order, uneven filling of the orbitals or slight distortion can give a site a gradient or an asymmetry that the structure's symmetry forbids. Where it makes a site's atoms differ, the largest is given. An NQR line leaves out the hyperfine field of that order, which would split it.", "The remaining notes are on the crystal's structure and ground state.", "r²SCAN+rVV10 can give a metal moments that are too large, or that the real one lacks, and can choose the wrong order."], "caution": "The crystal's structure or ground state is in some doubt; see the notes after the results.", "values": {"sites": {"Rb1": {"Vzz_1e21_V_per_m2": -4.4, "asymmetry": 0.24, "isotope": "87Rb", "quadrupole_coupling_size_MHz": 14.2, "highest_NQR_line_MHz": 7.17}, "Rb2": {"Vzz_1e21_V_per_m2": -2.88, "asymmetry": 0.13, "isotope": "87Rb", "quadrupole_coupling_size_MHz": 9.3, "highest_NQR_line_MHz": 4.66}, "Rb3": {"Vzz_1e21_V_per_m2": -4.68, "asymmetry": 0.43, "isotope": "87Rb", "quadrupole_coupling_size_MHz": 15.1, "highest_NQR_line_MHz": 7.79}, "K": {"Vzz_1e21_V_per_m2": -1.14, "asymmetry": 0.12, "isotope": "39K", "quadrupole_coupling_size_MHz": 1.66, "highest_NQR_line_MHz": 0.832}, "Pd": {"Vzz_1e21_V_per_m2": null}, "As1": {"Vzz_1e21_V_per_m2": 9.96, "asymmetry": 0.57, "Vzz_axis": "at 86° to its shortest bond (to Pd)", "isotope": "75As", "quadrupole_coupling_size_MHz": 74.9, "highest_NQR_line_MHz": 39.4}, "As2": {"Vzz_1e21_V_per_m2": 7.35, "asymmetry": 0.71, "Vzz_axis": "at 89° to its shortest bond (to Pd)", "isotope": "75As", "quadrupole_coupling_size_MHz": 55.2, "highest_NQR_line_MHz": 29.9}}}, "structure": {"cell": {"a": 6.325, "b": 5.851, "c": 6.561, "beta": 104.84}, "sites": [["Rb", "1a", 0, 0, 0], ["Rb", "1a", 0.3481, 0, 0.6637], ["Rb", "1b", 0.0626, 0.5, 0.3512], ["K", "1b", 0.7142, 0.5, 0.6814], ["Pd", "2c", 0.5359, 0.2515, 0.176], ["As", "1a", 0.7715, 0, 0.4312], ["As", "1b", 0.2933, 0.5, 0.9222]], "relaxed_in": "r²SCAN+rVV10", "starting_structure": "a calculated one from the Open Quantum Materials Database"}, "ground_state": {"method": "r²SCAN+rVV10", "program": "dft", "energy_above_hull_meV_per_atom": 2, "magnetic_order": "ferromagnetic", "kind_of_order_is_decided_in_this_method": false}, "notes_on_the_results": {"notes": ["In 10²¹ V/m², Vzz comes out as −11.5 (asymmetry 0.09) at Pd. That isn't given as a value, since it's what is left of large parts that cancel, on which our codes have disagreed.", "By Löwdin's projections, As1's p orbital along the axis of Vzz holds 1.37 electrons, and the two across it 1.47 each on average; As2's p orbital along the axis of Vzz holds 1.42 electrons, and the two across it 1.45 each on average. These counts move charge from anions to cations, so they compare only between sites with like neighbours, and to about 0.03 electron. In our tests an imbalance of under 0.2 electron followed the gradient poorly.", "At Rb1, Rb2, Rb3 and K, a coarser mesh of k-points may change the gradient by up to a quarter, or by 0.04 × 10²¹ V/m² where it is small.", "The remaining notes are on the crystal's structure and ground state.", "The magnetic order is undecided, since a rougher run with opposed spins, which are slight within the atomic spheres, ended near or below parallel spins and wasn't followed up."]}, "run_times": {"this_property": ["r²SCAN+rVV10 single point with electric field gradients, 2 runs (8 atoms, spin-polarised): 4.2 min (840 k-points) and 4.7 min (1,638 k-points) on 16 vCPUs (Intel Xeon).", "r²SCAN+rVV10 single point (8 atoms, 480 k-points, spin-polarised): 3.8 min on 16 vCPUs (Intel Xeon).", "Together these used 3.4 vCPU-hours."]}}